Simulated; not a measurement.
{"formula": "Mn2Co2Al7", "space_group": "C2/m", "property": "dilute substitutional solute", "of": {"solute": "Cu"}, "method": {"name": "r²SCAN supercell, relaxed in a fixed cell and corrected for its strain", "program": "dft", "known_error": "In pure non-magnetic metals, plain r²SCAN missed 22 measured heats of solution by 0.13 eV on average and up to 0.5, 32 changes of volume by 0.6 Å³ and up to 3.8, with transition metals' the worst, and 18 bindings with a vacancy by 0.07 eV and up to 0.2, and all three heats at saturation were 0.3 to 0.7 eV too high; no compound was checked; no magnet was checked in this functional."}, "notes": ["One atom of Cu took the place of one of Co or Al or Mn in an antiferromagnetic supercell of 66 atoms that repeats every 9.9 Å, and the atoms were relaxed in the fixed cell. Each of five unlike sites was calculated.", "An element's sites are numbered in the order in which the structure lists them.", "The remaining notes are on the crystal's structure and ground state.", "r²SCAN puts the magnetic metals Cr, Fe and Co too low in energy beside many of their compounds, so one that has been made can seem unstable, most of all where that element is among its competing phases.", "r²SCAN can give a metal moments that are too large, or that the real one lacks, and can choose the wrong order."], "caution": "The crystal's structure or ground state is in some doubt; see the notes after the results.", "values": {"replaces": "Co", "heat_of_solution_from_its_element_eV": -0.62, "chemical_potential_of_the_replaced_atom_for_that_heat_from_its_element_eV": -1.03, "heat_of_solution_at_saturation_eV": -0.24, "change_of_volume_Å3_per_solute_atom": 1.7}, "structure": {"cell": {"a": 6.356, "b": 7.558, "c": 6.446, "beta": 104.35}, "sites": [["Mn", "4i", 0.39, 0, 0.6539], ["Co", "4g", 0, 0.2998, 0], ["Al", "2c", 0, 0, 0.5], ["Al", "4i", 0.1806, 0, 0.94], ["Al", "8j", 0.2121, 0.3004, 0.6938]], "relaxed_in": "r²SCAN", "starting_structure": "a calculated one from the Alexandria database"}, "ground_state": {"method": "r²SCAN", "program": "dft", "energy_above_hull_meV_per_atom": 78, "magnetic_order": "antiferromagnetic"}, "notes_on_the_results": {"notes": ["Its heat of solution on Co is −0.62 eV, counted from fcc Cu (space group Fm-3m), so dissolving it gives off heat. By these energies the host lies above a mixture of other phases, and so can't grow in equilibrium. The conditions that those would set stand in for its growth, and of them the one that favours the solute most is taken, with a chemical potential, counted from the element at 0 K, of −1.03 eV for Co, in equilibrium with solid Co₂Al₅ from the Materials Project, solid MnAl from the Materials Project and solid Mn₃Al₅ from Alexandria. The heat would be 0.02 eV on Al1, 0.03 eV on Mn, 0.61 eV on Al2 and 0.79 eV on Al3, in the growth that favours each. So those differences needn't be site preferences. The Cu prefers the site of Co to that of Mn by 0.65 eV where the host is grown poorest in Co or Mn, and the site of Co to that of Al1 by 0.45 eV where it is poorest in Al. At saturation the heat on Co is −0.24 eV, with chemical potentials, counted from the elements at 0 K, of −0.38 eV for Cu and −1.03 eV for Co, in equilibrium with solid Co₂Al₅ from the Materials Project, solid MnAl from the Materials Project, solid Mn₃Al₅ from Alexandria and solid CoCuAl₃ from our own calculations. That heat depends on how stable solid Mn₃Al₅ and solid CoCuAl₃ really are, for which only a predicted structure was used. With little or no cost even then, it may dissolve far beyond the dilute limit, or form a compound that isn't listed. The host lies 78 meV per atom above its competing phases of other formulas, and is taken as level with them for the chemical potentials, which is a convention: setting them by the host and some of those phases could move a heat by many times that much.", "With the Cu on Co, relaxing moves the nearest atoms: 8 Al by 0.05 Å outwards; 2 Mn by 0.02 Å outwards. The Cu stays on the site, and as nearest neighbours has 8 Al at 2.51 to 2.70 Å, 2 Mn at 2.66 Å and 1 Co at 3.00 Å. By the cell's stress and the host's bulk modulus, each atom of Cu would swell the crystal by 1.7 Å³, or 13% of a mean atom's volume. The Cu itself has next to no moment. The cell has a net moment of 0.76 μB.", "On Al1 the Cu would change the volume by −1.1 Å³, and has 2 Mn at 2.50 Å and 10 Al at 2.69 to 2.82 Å. On Mn it would change the volume by −2.4 Å³, and has 8 Al at 2.39 to 2.64 Å, 1 Mn at 2.71 Å and 2 Co at 2.73 Å. On Al2 it would change the volume by −0.9 Å³, and has 6 Al at 2.46 to 2.76 Å, 1 Mn at 2.55 Å and 4 Co at 2.57 to 2.71 Å. On Al3 it would change the volume by +0.3 Å³, and has 3 Mn at 2.53 to 2.64 Å, 2 Co at 2.56 to 2.85 Å and 6 Al at 2.63 to 2.96 Å.", "No site between the atoms was calculated. Each cell was relaxed again after the Cu had been pushed 0.3 Å off its place, so that no symmetry could hold it. That gained no more than 0.02 eV. A lower form may still have been missed. Zero-point motion and the entropy of vibrations are left out.", "The remaining notes are on the crystal's structure and ground state.", "Against the structure on which the magnetic orders were first compared, the lowest one's relaxation strains the crystal by up to 2.0% and shifts atoms by up to 0.05 Å."]}, "run_times": {"this_property": ["Choice of a supercell: 2 s on 16 vCPUs (AMD EPYC).", "r²SCAN single point (22 atoms, 540 k-points, spin-polarised): 8 s on one H100 GPU.", "r²SCAN single point, 17 runs (spin-polarised): from 54 s (66 atoms, 3×3×3 k-mesh) to 12 min (66 atoms, 180 k-points) on 16 vCPUs, summing to 68 min.", "r²SCAN relaxation in a fixed cell, 15 runs (66 atoms, 3×3×3 k-mesh, spin-polarised): from 95 s (4 steps) to 6.8 min (5 steps) on 16 vCPUs, summing to 53 min.", "Together these used 32 vCPU-hours and 8 s of an H100.", "Its runs, timed or not, include those on the perfect crystal, but not any shared ones behind its elements' energies and its competing phases."]}}